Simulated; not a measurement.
{"formula": "SrPdCuAl5", "space_group": "Imm2", "property": "electric field gradients and quadrupole couplings", "method": {"name": "r²SCAN", "program": "dft", "known_error": "In our tests on 74 crystals, 83 quadrupole couplings of various elements lay typically 10% from the measured ones, and within 25% four times in five, though small ones can be far off."}, "notes": ["The gradients are for atoms at rest. Vzz is the tensor's principal value of largest size. A coupling is the size of eQVzz/h, for the isotope's tabulated quadrupole moment Q (Stone, IAEA, INDC(NDS)-0833, 2021). A site's number counts its element's sites in the structure's order."], "caution": "Some of these results are doubtful; see the notes after them.", "values": {"sites": {"Sr": {"Vzz_1e21_V_per_m2": 5.74, "asymmetry": 0.07, "isotope": "87Sr", "quadrupole_coupling_size_MHz": 42.4, "highest_NQR_line_MHz": 7.06}, "Pd": {"Vzz_1e21_V_per_m2": null}, "Cu": {"Vzz_1e21_V_per_m2": -0.47, "asymmetry": 0.17, "Vzz_axis": "along c (towards a neighbouring Al)", "isotope": "63Cu", "quadrupole_coupling_size_MHz": 2.52, "highest_NQR_line_MHz": 1.27}, "Al1": {"Vzz_1e21_V_per_m2": -3.82, "asymmetry": 0.24, "isotope": "27Al", "quadrupole_coupling_size_MHz": 13.5, "highest_NQR_line_MHz": 4.01}, "Al2": {"Vzz_1e21_V_per_m2": -1.86, "asymmetry": 0.41, "isotope": "27Al", "quadrupole_coupling_size_MHz": 6.61, "highest_NQR_line_MHz": 1.92}, "Al3": {"Vzz_1e21_V_per_m2": -1.8, "asymmetry": 0.9, "isotope": "27Al", "quadrupole_coupling_size_MHz": 6.39, "highest_NQR_line_MHz": 1.72}}}, "structure": {"cell": {"a": 4.067, "b": 7.318, "c": 9.878}, "sites": [["Sr", "2a", 0, 0, 0], ["Pd", "2b", 0, 0.5, 0.2353], ["Cu", "2b", 0, 0.5, 0.7535], ["Al", "2b", 0, 0.5, 0.9919], ["Al", "4d", 0, 0.1846, 0.3417], ["Al", "4d", 0, 0.1886, 0.6521]], "relaxed_in": "r²SCAN", "starting_structure": "a calculated one from the Open Quantum Materials Database"}, "ground_state": {"method": "r²SCAN", "program": "dft", "energy_above_hull_meV_per_atom": 0, "magnetic_order": "none"}, "notes_on_the_results": {"notes": ["In 10²¹ V/m², Vzz comes out as +0.26 (asymmetry 0.42) at Pd. That isn't given as a value, since it changes much with the k-points.", "At Cu, a coarser mesh of k-points changes the gradient by 18%.", "By Löwdin's projections, Cu's d orbitals hold 9.68 electrons, and dxy + dx²−y² − (dxz + dyz)/2 − dz² is 0.00, with z along the axis of Vzz. These counts move charge from anions to cations, so they compare only between sites with like neighbours, and to about 0.03 electron. A positive imbalance makes Vzz more positive, but uneven p orbitals, which aren't counted, often outweigh it.", "At Sr, Al1, Al2 and Al3, a coarser mesh of k-points may change the gradient by up to a quarter, or by 0.04 × 10²¹ V/m² where it is small.", "Where the asymmetry is near 1, Vzz's sign and axis say little."]}, "run_times": {"this_property": ["r²SCAN single point with electric field gradients, 2 runs (8 atoms): 18 s (1,536 k-points) and 23 s (2,880 k-points) on 16 vCPUs (AMD EPYC).", "r²SCAN single point (8 atoms, 576 k-points): 28 s on 4 vCPUs (AMD EPYC).", "Together these used 13 vCPU-minutes."]}}